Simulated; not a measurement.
{"formula": "ZrAuGaSn", "space_group": "Pmmm", "property": "Mössbauer parameters", "of": {"nucleus": "119Sn"}, "method": {"name": "r²SCAN", "program": "dft", "known_error": "In our tests its isomer shifts missed 27 measured ones by 0.12 mm/s on average, and its splittings were typically a quarter off, and too large for tin(II)."}, "notes": ["The parameters are for atoms at rest. Velocities are for the γ ray of 23.87 keV. The splitting has the sign of eQVzz, for the excited level's tabulated quadrupole moment Q of −132 mb (Stone, IAEA, INDC(NDS)-0833, 2021).", "The isomer shift is against CaSnO₃ or SnO₂, from the density at the nucleus by a straight line that is fitted to the measured shifts of 27 sites. How well it ranks similar crystals hasn't been tested.", "Spin–orbit coupling is left out, which can move the gradients at and beside Au and Sn. In our tests it moved some heavy elements' by next to nothing, and Bi's in Bi₂Se₃ by over half.", "The remaining notes are on the crystal's structure and ground state.", "r²SCAN puts grey tin, the reference for Sn, about 0.1 eV per atom too far below white tin, the metal (against the real difference in Mehl et al., arXiv:2010.07168). So a metal's formation energy can be about 0.1 eV too high for each Sn atom, as our fit to measured intermetallics also finds, with a wide scatter. That changes its energy above the hull only where elemental Sn is a competing phase."], "structure": {"cell": {"a": 4.061, "b": 4.245, "c": 4.472}, "sites": [["Zr", "1a", 0, 0, 0], ["Au", "1g", 0, 0.5, 0.5], ["Ga", "1f", 0.5, 0.5, 0], ["Sn", "1d", 0.5, 0, 0.5]], "relaxed_in": "r²SCAN", "starting_structure": "a calculated one from the Alexandria database"}, "values": {"sites": {"Sn": {"isomer_shift_mm_per_s": 1.92, "quadrupole_splitting_mm_per_s": -1.52, "Vzz_1e21_V_per_m2": 18.3, "asymmetry": 0.08, "Vzz_axis": "along b"}}}, "ground_state": {"method": "r²SCAN", "program": "dft", "energy_above_hull_meV_per_atom": 81, "magnetic_order": "none"}, "notes_on_the_results": {"notes": ["By Löwdin's projections, Sn's valence shell holds 1.35 s and 2.76 p electrons, of which the p orbital along the axis of Vzz holds 0.80 electrons, and the two across it 0.98 each on average. These counts move charge from anions to cations, so they compare only between sites with like neighbours, and to about 0.03 electron. In our tests an imbalance of under 0.2 electron followed the gradient poorly. In a few test crystals an s electron was worth about +3.6 mm/s of shift, and a p electron −0.4."]}, "run_times": {"this_property": ["r²SCAN single point with electric field gradients, 2 runs (4 atoms): 13 s (5,040 k-points) and 28 s (12,920 k-points) on 16 vCPUs (AMD EPYC).", "r²SCAN single point (4 atoms, 2,560 k-points): 27 s on 4 vCPUs (AMD EPYC).", "Together these used 13 vCPU-minutes."]}}